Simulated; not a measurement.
{"formula": "BaCrUO6", "space_group": "C2", "property": "effective masses", "method": {"name": "r²SCAN+U without spin–orbit coupling or phonons, as the bare bands' conductivity masses, averaged over each edge's carriers at 300 K", "program": "The DFT code and BoltzTraP2 26.3.1"}, "notes": ["A carrier's mass is the harmonic mean over directions.", "The distance to the next band is the least at one k-point, among the states within 0.1 eV of the edge.", "A density-of-states mass is that of one band with both spins which would hold as many carriers.", "The moments are held in their order, which a real crystal may have lost at 300 K. Another order, even of nearly the same energy, can halve or double a heavy mass.", "Values are capped at 50 mₑ. A heavier mass is only rough, and the interpolation's noise can make it far too light.", "These masses can depend strongly on the U, and with the same U two codes differed by a quarter in one of our tests. Real carriers in such a crystal may hop as small polarons, which are left out.", "In reality an actinide's 5f bands are much changed by spin–orbit coupling and by correlation, which are left out, so the figures for any edge that is made of them are only a rough guide.", "Coordinates of k are in the reciprocal axes of the conventional cell.", "The remaining notes are on the crystal's structure and ground state.", "r²SCAN+U can choose the wrong magnetic order, or give one to a crystal that really has none."], "caution": "Some of these results are doubtful; see the notes after them.", "structure": {"cell": {"a": 5.482, "b": 9.162, "c": 5.719, "beta": 91.41}, "sites": [["Ba", "2a", 0, 0, 0], ["Cr", "2b", 0, 0.6771, 0.5], ["U", "2b", 0, 0.3352, 0.5], ["O", "4c", 0.1191, 0.509, 0.6908], ["O", "4c", 0.1675, 0.8021, 0.6935], ["O", "4c", 0.2004, 0.1876, 0.689]], "relaxed_in": "r²SCAN+U (U = 1 eV on Cr and 1 eV on uranium)", "starting_structure": "a calculated one from the Alexandria database"}, "values": {"electron_mass_mₑ": 5.5, "electron_masses_by_direction_mₑ": {"along b": 2.4, "at 4° from the normal to the bc plane": 8.2, "at 4° from c": "over 50"}, "electron_density_of_states_mass_mₑ": 4.6, "effective_density_of_conduction_states_at_300_K_per_cm3": 2.5e+20, "conduction_bottom_at": "zone-boundary point k = (0, 1, 0)", "distance_to_the_next_conduction_band_of_its_spin_eV": 1.02, "distance_to_the_conduction_bottom_of_the_other_spin_eV": 1.12, "hole_mass_mₑ": 4.7, "hole_masses_by_direction_mₑ": {"along b": 2.6, "at 22° from a": 5.1, "at 21° from [101]": 16}, "hole_density_of_states_mass_mₑ": 3.8, "effective_density_of_valence_states_at_300_K_per_cm3": 1.9e+20, "valence_top_at": "zone-boundary point k = (0, 0, 0.5)", "distance_to_the_next_valence_band_of_its_spin_eV": 0.27, "distance_to_the_valence_top_of_the_other_spin_eV": 0.78}, "ground_state": {"method": "r²SCAN+U", "program": "dft", "energy_above_hull_meV_per_atom": 113, "magnetic_order": "ferromagnetic", "kind_of_order_is_decided_in_this_method": false}, "notes_on_the_results": {"notes": ["Electrons, whose edge lies at the zone-boundary point k = (0, 1, 0): 2.44 mₑ along b, 8.22 at 4° from the normal to the bc plane and 66 at 4° from c, with a harmonic mean of 5.48. Their density-of-states mass, that of one band with both spins which would hold as many carriers as all their valleys do, is 4.58 mₑ. At the edge's own wavevector, the next band of its spin lies 1.17 eV higher. Among the states within 0.1 eV of the edge, that vertical distance falls to about 1.02 eV. The other spin's edge lies about 1.12 eV higher.", "The gap of these bands, 0.81 eV, is well under HSE06's, 2.41, but HSE06 can overstate the gaps of such compounds, so either may be the nearer.", "The remaining notes are on the crystal's structure and ground state.", "The magnetic order is undecided, since the lowest states are too close to rank with confidence.", "In our tests on oxides of tetravalent or pentavalent Cr, so narrow a gap in r²SCAN with a U was typically a quarter of HSE06's. So it may be several times too narrow, though the only one that we could set against measurement was too wide."], "on_the_method": {"known_error": "We have no test on magnets or on bands as narrow as its electrons' and holes', whose masses depend strongly on the functional and the U, and whose real carriers often hop as small polarons."}}, "run_times": {"this_property": ["r²SCAN+U single point with band energies, 4 runs (9 atoms, 256 k-points, spin-polarised): from 43 s (bands at 114 k-points) to 74 s (bands at 320 k-points) on 16 vCPUs (Intel Xeon), summing to 4.3 min.", "BoltzTraP2, band interpolation and Boltzmann transport (9 atoms, 3 bands, 368 irreducible k-points): 4 s on 4 vCPUs (Intel Xeon).", "Together these used 69 vCPU-minutes."]}}